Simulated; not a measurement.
{"compound": "Au2(C10H17N2)2", "formula": "C20H34Au2N4", "g_per_mol": 724.5, "ligands_with_charges_guessed_from_their_bond_lengths": {"C10H17N2": "CC1(C)CC2CC(C)(C)[N-]C2=N1, bound by 2 N to 2 metal atoms"}, "crystal": "The start is a measured structure (at 100 K, Tong et al., 2019, doi:10.1039/c9dt01202h; COD 7049909). As it's used here, it's in Pbca and is made of molecules, with 4 C20H34Au2N4 in a primitive cell.", "method": "Plane-wave PAW DFT in VASP 6.6.1, at 520 eV, without spin–orbit coupling. rev-vdW-DF2 relaxed the crystal, with its cell and in its starting symmetry unless a mode at Γ proved clearly unstable, and the free molecule. r²SCAN-D4, r²SCAN+rVV10 and, in all but the dearest crystals, PBE0-D4 are single points on those structures. The compound is taken to stay this crystal and to evaporate whole: melting, other crystal forms, the loss of a ligand and decomposition weren't calculated, so a value doesn't show that it can be sublimed. Each molecule is in a cube that keeps it over 9 Å from its images, with a dipole correction. The crystal's k-mesh is 2×2×1 for its energies, in a primitive cell of 10.7×11.7×17.6 Å, and repeats over at least 10.5 Å for its relaxation. PBE0's exact exchange is cut off at 7 Å in both phases. No other size of molecule was tried in the vapour. Every method shares rev-vdW-DF2's harmonic vibrations. The crystal has no thermal expansion or disorder, which overstates the entropy of sublimation and the pressure. The gas is ideal, with one conformer and any mirror image. Above its melting point the real pressure is the liquid's, which is lower. The vibrations come from finite differences, of 0.007 Å in the gas and 0.007 Å in the crystal, in a cell of 240 atoms at one k-point, with Phonopy and no dipole–dipole correction. Imaginary modes count as real, and none as under 8 cm⁻¹. By our own approximation, each group that can turn has a weak further spring, so that its entropy tends to a free rotor's and doesn't grow without limit.", "known_errors": ["In a check against measurements, rev-vdW-DF2 met our marks for enthalpies and temperatures, but missed our mark for changes between like compounds. They're mostly halides, carbonyls, cyclopentadienyls and β-diketonates, with no amide or alkoxide. Some vibrations, single points and gases' shapes were redone after its first scores.", "On 69 measured crystals the enthalpy's mean error was 13% in rev-vdW-DF2, 13% in r²SCAN-D4, 19% in r²SCAN+rVV10 and 11% in PBE0-D4, with biases of +8%, +3%, +17% and +3%. Part of that is the measurements', as two of one compound differ by 13% on average, in the 39 that have several. In rev-vdW-DF2 the change between 92 like pairs was off by 14 kJ/mol (81% of its mean size), with the right sign in 40 of the 53 changes of 10 kJ/mol or more.", "On 29, the kelvins at which a measured pressure is reached were off by 8%, 12%, 8% and 12%, in that order of methods, and the pressures by a mean 1.0, 1.6, 1.0 and 1.7 powers of ten. For the 16 metal-organics, hypothetical packings included, log10 of the calculated pressure over the measured one averaged +1.2, +1.9, +0.1 and +2.4, and 9 M(acac)3's entropies of sublimation were 12 to 20% too high, which r²SCAN+rVV10's high enthalpies offset.", "Hypothetical packings were off by 24% in 25 enthalpies and 15% in 6 temperatures, in rev-vdW-DF2. The worst temperature, ZrBr4's, was off by -44%.", "A second DFT program, our DFT code, repeated 44 early crystals' static energies on the same structures. It differed by a mean 1.5% in r²SCAN+rVV10, but was always lower in rev-vdW-DF2: by 4 to 7% for compounds with carbon, and by up to 18% for halides.", "In small crystals, 680 eV (six tested) or finer grids (five) moved the static energies by 0.6% at most. Another 3 Å on the least vacuum and the mesh's least repeat (eleven) moved them by up to 0.3%, or 2% in SbI3. A larger cell for the vibrations moved six crystals' entropies by up to 1.6%, and their lowest optical modes by up to 7%, but in 39 whose first cell had forces of over 0.04 eV/Å it moved the entropy by up to 6%, and in 17 of those a low mode by 10 to 58%. ", "For a random 30 early molecules of over 35 atoms, a longer search of the gas's shapes, from another seed, gained at most 0.6 kJ/mol (0.3% of the static energy). "], "spin": {"net_unpaired_electrons": "0", "about": "No other spin of the crystal's own molecule was calculated. The monomer's spin was chosen separately."}, "sublimation": [{"change": "Au2(C10H17N2)2, crystal → Au2(C10H17N2)2, gas", "static_energy_kJ_per_mol": {"rev-vdW-DF2": 160.4, "r²SCAN-D4": 149.3, "r²SCAN+rVV10": 169.2, "PBE0-D4": 146.0, "range": "23.2 kJ/mol, 15% of their mean size"}, "enthalpy_at_298_K_kJ_per_mol": {"rev-vdW-DF2": 158.2, "r²SCAN-D4": 147.1, "r²SCAN+rVV10": 167.0, "PBE0-D4": 143.8, "range": "23.2 kJ/mol, 15% of their mean size"}, "entropy_at_298_K_and_1_bar_J_per_mol_K": 228, "zero_point_change_kJ_per_mol": -0.2}, {"change": "1/2 Au2(C10H17N2)2, crystal → AuC10H17N2 (the monomer), gas", "static_energy_kJ_per_mol": {"rev-vdW-DF2": 349.6, "r²SCAN-D4": 356.4, "r²SCAN+rVV10": 370.1, "PBE0-D4": 355.9, "range": "20.5 kJ/mol, 6% of their mean size"}, "enthalpy_at_298_K_kJ_per_mol": {"rev-vdW-DF2": 342.7, "r²SCAN-D4": 349.4, "r²SCAN+rVV10": 363.1, "PBE0-D4": 348.9, "range": "20.4 kJ/mol, 6% of their mean size"}, "entropy_at_298_K_and_1_bar_J_per_mol_K": 230, "zero_point_change_kJ_per_mol": -6.1}], "vapour_pressure_over_the_crystal": {"°C": [25, 250, 300, 350], "log10_Pa": {"r²SCAN-D4": [-8.9, 2.1, 3.4, 4.4], "r²SCAN+rVV10": [-12.4, 0.1, 1.5, 2.7], "PBE0-D4": [-8.3, 2.4, 3.7, 4.7]}, "K_at_which_it_is_133_Pa_(1_Torr)": {"rev-vdW-DF2": 564, "r²SCAN-D4": 524, "r²SCAN+rVV10": 597, "PBE0-D4": 512, "range": "85 K, 15% of their mean size"}, "share_of_the_molecules_there": {"Au2(C10H17N2)2": {"rev-vdW-DF2": 1.0, "r²SCAN-D4": 1.0, "r²SCAN+rVV10": 1.0, "PBE0-D4": 1.0}, "AuC10H17N2 (the monomer)": {"rev-vdW-DF2": 1.1e-17, "r²SCAN-D4": 8.7e-21, "r²SCAN+rVV10": 9.2e-18, "PBE0-D4": 1.5e-21}}}, "parts_of_the_first_static_energy_kJ_per_mol": {"parting_the_rigid_molecules_in_rev-vdW-DF2": 161.5, "their_relaxing_in_the_gas_in_rev-vdW-DF2": -1.1, "the_D4_term_of_r²SCAN-D4": 95.2, "the_D4_term_of_PBE0-D4": 155.3}, "in_rev-vdW-DF2": {"mean_bonds_Å": {"measured": {"Au–N": 2.013, "Au to Au (bridged, and perhaps no bond)": 2.855}, "relaxed_crystal": {"Au–N": 2.024, "Au to Au (bridged, and perhaps no bond)": 2.875}, "gas": {"Au–N": 2.023, "Au to Au (bridged, and perhaps no bond)": 2.866}}, "crystal": {"density_g_per_cm3": 2.178, "short_contacts_between_molecules_Å": {"C···H": 2.78, "H···H": 2.24, "N···H": 2.74, "Au···C": 3.79}, "lowest_optical_modes_at_Γ_cm-1": "19 20 24 24 26 33 35 36 37 40 40 44", "space_group": "Pbca", "hall_symbol": "-P 2ac 2ab", "cell_Å_and_degrees": [10.744, 17.641, 11.655, 90.0, 90.0, 90.0], "fractional_sites": "Au 0.9537 0.0688 0.4495; N 0.0725 0.1195 0.5604; N 0.1494 0.0033 0.6462; C 0.1348 0.0775 0.6354; C 0.1210 0.2412 0.4653; C 0.9965 0.2383 0.6477; C 0.3337 0.9254 0.6898; C 0.1888 0.9644 0.8478; C 0.2265 0.1969 0.6506; C 0.3164 0.0660 0.7432; C 0.2122 0.1228 0.7178; C 0.1028 0.2011 0.5800; C 0.2483 0.9880 0.7335; H 0.1919 0.2118 0.4134; H 0.1515 0.3003 0.4795; H 0.0332 0.2419 0.4163; H 0.9087 0.2320 0.5996; H 0.9841 0.2109 0.7318; H 0.0142 0.2991 0.6616; H 0.3754 0.9413 0.6067; H 0.4091 0.9150 0.7523; H 0.2804 0.8726 0.6778; H 0.1329 0.9126 0.8357; H 0.2610 0.9531 0.9128; H 0.1265 0.0091 0.8808; H 0.3057 0.1922 0.5904; H 0.2407 0.2474 0.7043; H 0.3614 0.0733 0.8273; H 0.3887 0.0695 0.6757; H 0.1568 0.1330 0.7966"}, "gas": {"Au2(C10H17N2)2": {"search": "The learned potential OrbMol-v2 relaxed 16 shaken starts, with any groups turned, and no other isomer tried. DFT relaxed the shape that it has in the crystal's start, and the potential's lowest. They ended within 0.3 kJ/mol.", "ligand_atoms_at_bonding_distance": "Au has 2 N (×2)", "dipole_D": 0.0, "symmetry_within_0.3_Å": {"symmetry_number": 2}, "lowest_modes_cm-1": "22 29 58 64 66 79 85 100 124 124 127 147", "structure_Å": "Au 1.430 0.000 0.094; Au -1.430 0.000 -0.094; N 1.109 -1.281 1.627; N -1.313 -1.281 1.468; N 1.313 1.281 -1.468; N -1.109 1.281 -1.627; C -0.132 -1.554 2.004; C 0.132 1.554 -2.004; C 3.172 -2.638 1.648; C 2.658 -1.076 3.547; C -3.361 -2.638 1.217; C -3.101 -1.076 3.167; C 3.361 2.638 -1.217; C 3.101 1.076 -3.167; C -2.658 1.076 -3.547; C -3.172 2.638 -1.648; C 1.156 -3.120 3.153; C -1.560 -3.120 2.974; C 1.560 3.120 -2.974; C -1.156 3.120 -3.153; C -0.212 -2.437 3.218; C 0.212 2.437 -3.218; C 2.063 -2.026 2.499; C -2.373 -2.026 2.207; C 2.373 2.026 -2.207; C -2.063 2.026 -2.499; H 2.746 -3.274 0.858; H 3.843 -3.249 2.273; H 3.769 -1.847 1.166; H 3.166 -0.239 3.043; H 1.872 -0.653 4.192; H 3.391 -1.597 4.183; H -2.835 -3.274 0.490; H -4.108 -3.249 1.748; H -3.889 -1.847 0.662; H -3.538 -0.239 2.601; H -3.910 -1.597 3.702; H -2.406 -0.653 3.911; H 2.835 3.274 -0.490; H 4.108 3.249 -1.748; H 3.889 1.847 -0.662; H 3.538 0.239 -2.601; H 3.910 1.597 -3.702; H 2.406 0.653 -3.911; H -3.166 0.239 -3.043; H -1.872 0.653 -4.192; H -3.391 1.597 -4.183; H -2.746 3.274 -0.858; H -3.843 3.249 -2.273; H -3.769 1.847 -1.166; H 1.105 -3.994 2.481; H 1.548 -3.453 4.127; H -2.076 -3.452 3.888; H -1.421 -3.994 2.315; H 2.076 3.452 -3.888; H 1.421 3.994 -2.315; H -1.105 3.994 -2.481; H -1.548 3.453 -4.127; H -0.271 -1.794 4.117; H 0.271 1.794 -4.117"}, "AuC10H17N2 (the monomer)": {"search": "The learned potential OrbMol-v2 relaxed 24 shaken starts, with its groups turned and its ligands swung about the metal. DFT relaxed the shape that it has in the crystal's start, and the potential's lowest. The first ended lower, by 1.4 kJ/mol. The potential then pulled loose donor atoms onto the metal, and searched again if that helped. DFT relaxed the result, which gained under 0.3 kJ/mol, if anything. A longer search with the potential, from another seed, then proposed a form. DFT relaxed that, which gained under 0.3 kJ/mol, if anything.", "net_unpaired_electrons": 0, "ligand_atoms_at_bonding_distance": "Au has 1 N", "dipole_D": 2.66, "symmetry_within_0.3_Å": {"symmetry_number": 1, "is_chiral": true}, "lowest_modes_cm-1": "55 76 81 130 141 175 224 226 243 257 280 292", "structure_Å": "Au 1.548 -0.220 -0.049; N -1.525 -0.936 1.207; N -0.246 0.610 -0.160; C -1.344 -0.067 0.273; C -3.504 -2.333 0.742; C -3.300 -1.069 2.902; C 0.252 2.836 -1.109; C -0.450 0.968 -2.636; C -3.600 0.230 0.707; C -2.102 1.851 -0.889; C -2.587 0.482 -0.407; C -3.000 -1.044 1.405; C -0.602 1.580 -1.237; H -2.966 -3.199 1.157; H -3.328 -2.319 -0.346; H -4.583 -2.472 0.918; H -2.882 -0.177 3.391; H -4.387 -1.093 3.080; H -2.849 -1.958 3.368; H 0.179 3.250 -0.092; H -0.081 3.600 -1.829; H 1.311 2.610 -1.316; H 0.602 0.694 -2.810; H -0.753 1.690 -3.411; H -1.059 0.058 -2.747; H -3.592 1.072 1.420; H -4.634 0.077 0.359; H -2.647 2.261 -1.753; H -2.151 2.581 -0.063; H -2.813 -0.160 -1.279"}}}, "run_times": ["r²SCAN single point on a molecule, to choose its spin, in VASP, 3 runs (30 to 60 atoms): 44 to 96 s each on 16 vCPUs (AMD EPYC, Intel Xeon).", "rev-vdW-DF2 relaxation of a crystal and its cell in VASP (240 atoms): 618 s on 32 vCPUs (AMD EPYC).", "rev-vdW-DF2 force constants of a crystal by finite differences in VASP, 6 runs (240 atoms): 2,127 to 3,484 s each on 32 vCPUs (AMD EPYC, Intel Xeon).", "phonons and free energies from the force constants, in Phonopy (240 atoms): 10 s on 4 vCPUs (AMD EPYC).", "single points on a crystal, up to r²SCAN+rVV10, in VASP (240 atoms): 1,044 s on 32 vCPUs (AMD EPYC).", "single points on a crystal, up to PBE0, in VASP (240 atoms): 4,512 s on 32 vCPUs (AMD EPYC).", "rev-vdW-DF2 single point on a molecule in its crystal's shape, in VASP (60 atoms): 227 s on 16 vCPUs (AMD EPYC).", "a search of a molecule's shapes, with the learned potential OrbMol-v2, 4 runs (30 to 60 atoms): 34 to 91 s each on 8 vCPUs (AMD EPYC, Intel Xeon).", "rev-vdW-DF2 relaxation of a molecule in VASP, 6 runs (30 to 60 atoms): 430 to 1,110 s each on 16 vCPUs (AMD EPYC, Intel Xeon).", "rev-vdW-DF2 force constants of a molecule by finite differences in VASP, 8 runs (30 to 60 atoms): 1,268 to 3,078 s each on 16 vCPUs (AMD EPYC, Intel Xeon).", "single points on a molecule, up to r²SCAN+rVV10, in VASP, 2 runs (30 to 60 atoms): 278 to 409 s each on 16 vCPUs (AMD EPYC).", "single points on a molecule, up to PBE0, in VASP, 2 runs (30 to 60 atoms): 138 to 365 s each on 16 vCPUs (AMD EPYC)."]}